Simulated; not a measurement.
{"formula": "Mg2HfTiN4", "space_group": "P2/m", "property": "infrared spectrum", "method": {"name": "r²SCAN, from the harmonic vibrations at Γ and the Born charges", "program": "dft", "known_error": "In our tests of r²SCAN on 200 measured infrared and Raman lines of 41 crystals, half of the frequencies were within 1.6% and nine in ten within 7%, soft ones worst, but no intensity was compared with a measurement."}, "notes": ["By symmetry, the optical modes are 4Ag + 2Bg, seen in Raman spectra alone; and 5Au + 10Bu, seen in infrared spectra alone.", "Only a few kinds of bond are examined in naming a mode's motion, so it may also stretch others.", "The lines are at their harmonic, transverse frequencies, and a negative one is imaginary. Stability away from Γ wasn't calculated. Intensities are areas, averaged over directions and for a mole of the formula as it's written. A relative one has the largest as 100, and is null where symmetry forbids the line. Brackets give the direction of the field that is absorbed. Only the main shares of the kinetic energy are given.", "The values leave out spin–orbit coupling."], "caution": "Some of these results are doubtful; see the notes after them.", "values": {"infrared_active_lines": 15, "strongest_line_cm-1": null, "as_calculated_for_the_unstable_structure": {"strongest_line_cm-1": null, "its_intensity_km_per_mol": null, "total_intensity_km_per_mol": 16736, "highest_polar_longitudinal_frequency_cm-1": 693, "lines": [{"frequency_cm-1": -182, "symmetry": "Au (∥ b)", "relative_intensity": 100, "raman_active": false, "kinetic_energy": "Ti 64%, N 31%", "motion": "stretches Ti–N"}, {"frequency_cm-1": 67, "symmetry": "Bu (⊥ b)", "relative_intensity": 68, "raman_active": false, "kinetic_energy": "Ti 30%, N 30%, Hf 22%"}, {"frequency_cm-1": 127, "symmetry": "Bu (⊥ b)", "relative_intensity": 21, "raman_active": false, "kinetic_energy": "Ti 35%, Hf 31%, Mg 20%"}, {"frequency_cm-1": 160, "symmetry": "Au (∥ b)", "relative_intensity": 9, "raman_active": false, "kinetic_energy": "Hf 44%, Mg 32%, N 15%"}, {"frequency_cm-1": 245, "symmetry": "Bu (⊥ b)", "relative_intensity": 50, "raman_active": false, "kinetic_energy": "Mg 64%, Ti 15%"}, {"frequency_cm-1": 258, "symmetry": "Au (∥ b)", "relative_intensity": 10, "raman_active": false, "kinetic_energy": "Mg 96%"}, {"frequency_cm-1": 298, "symmetry": "Au (∥ b)", "relative_intensity": 59, "raman_active": false, "kinetic_energy": "Mg 50%, N 40%"}, {"frequency_cm-1": 308, "symmetry": "Bu (⊥ b)", "relative_intensity": 28, "raman_active": false, "kinetic_energy": "Mg 71%, N 17%"}, {"frequency_cm-1": 316, "symmetry": "Bu (⊥ b)", "relative_intensity": 66, "raman_active": false, "kinetic_energy": "N 61%, Mg 27%"}, {"frequency_cm-1": 360, "symmetry": "Bu (⊥ b)", "relative_intensity": 32, "raman_active": false, "kinetic_energy": "Mg 63%, N 26%"}, {"frequency_cm-1": 406, "symmetry": "Bg", "relative_intensity": null, "raman_active": true, "kinetic_energy": "N 100%", "motion": "stretches Ti–N"}, {"frequency_cm-1": 410, "symmetry": "Ag", "relative_intensity": null, "raman_active": true, "kinetic_energy": "N 100%", "motion": "stretches Ti–N"}, {"frequency_cm-1": 430, "symmetry": "Bu (⊥ b)", "relative_intensity": 14, "raman_active": false, "kinetic_energy": "Mg 57%, N 25%"}, {"frequency_cm-1": 454, "symmetry": "Au (∥ b)", "relative_intensity": 23, "raman_active": false, "kinetic_energy": "N 93%", "motion": "stretches Hf–N"}, {"frequency_cm-1": 459, "symmetry": "Bu (⊥ b)", "relative_intensity": 7, "raman_active": false, "kinetic_energy": "Ti 42%, Mg 40%"}, {"frequency_cm-1": 488, "symmetry": "Bu (⊥ b)", "relative_intensity": 12, "raman_active": false, "kinetic_energy": "N 75%", "motion": "stretches Hf–N"}, {"frequency_cm-1": 531, "symmetry": "Ag", "relative_intensity": null, "raman_active": true, "kinetic_energy": "N 100%", "motion": "stretches Hf–N"}, {"frequency_cm-1": 533, "symmetry": "Bg", "relative_intensity": null, "raman_active": true, "kinetic_energy": "N 100%", "motion": "stretches Hf–N"}, {"frequency_cm-1": 608, "symmetry": "Bu (⊥ b)", "relative_intensity": 4, "raman_active": false, "kinetic_energy": "N 97%", "motion": "stretches Hf–N"}, {"frequency_cm-1": 644, "symmetry": "Ag", "relative_intensity": null, "raman_active": true, "kinetic_energy": "N 100%", "motion": "stretches Ti–N"}, {"frequency_cm-1": 711, "symmetry": "Ag", "relative_intensity": null, "raman_active": true, "kinetic_energy": "N 100%", "motion": "stretches Hf–N"}]}}, "structure": {"cell": {"a": 5.363, "b": 3.103, "c": 5.36, "beta": 109.45}, "sites": [["Mg", "1a", 0, 0, 0], ["Mg", "1e", 0.5, 0.5, 0], ["Hf", "1f", 0, 0.5, 0.5], ["Ti", "1g", 0.5, 0, 0.5], ["N", "2m", 0.2532, 0, 0.7356], ["N", "2n", 0.2639, 0.5, 0.2685]], "relaxed_in": "r²SCAN", "starting_structure": "a calculated one from the Alexandria database"}, "ground_state": {"method": "r²SCAN", "program": "dft", "energy_above_hull_meV_per_atom": 30, "magnetic_order": "none"}, "notes_on_the_results": {"notes": ["The mode at 182i cm⁻¹ would give the strongest line if its frequency were real. No line or strength counts as a value, since the structure is unstable.", "The Born charges, as means over directions and each element's atoms, are 2.29 for Mg, 5.18 for Hf, 5.64 for Ti and −3.85 for N. A line's dipole needn't follow from the mean Born charges, since their principal values run from 1.51 to 3.14 for Mg, from 2.70 to 6.93 for Hf, from 3.11 to 7.39 for Ti and from −4.66 to −2.96 for N.", "An imaginary frequency means that in r²SCAN the crystal would distort along that vibration. Moving the atoms along the vibration at 182i cm⁻¹ would lower the space group to P2.", "The remaining notes are on the crystal's structure and ground state.", "At its size, the gap in r²SCAN is typically 20 to 40% too narrow, by our tests, and can be under half the real one."]}, "run_times": {"this_property": ["r²SCAN DFPT Γ-point phonons, permittivity and Born charges with their ground state (8 atoms, 250 k-points, further k-points of its own for the field's response): 44 s on 16 vCPUs (AMD EPYC)."]}}